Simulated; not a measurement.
{"series": "Core levels of the products of the adsorption of SiHCl3 on Ru(0001)", "what_changes": "how the surface is ended", "about": "These values are gathered from the members' own records, and the series may have further members that aren't given here. A pair of members is compared in the methods that have both. The methods disagree on it if two put it in opposite orders, each by more than any stated margin, and it's otherwise too close to tell if one is within that margin. Signs are counted likewise. A percentage is null where the mean size is within the margin. Agreement between methods doesn't show that they're right.", "quantities": [{"quantity": "Si 2p3/2 binding energy from the Fermi level, in eV", "methods_and_checks": ["Plane-wave PAW DFT in VASP 6.6.1, as the difference of total energies with and without a core hole, corrected on a surface for the hole's periodic images. Each functional takes the same structure, which r²SCAN+rVV10 in our DFT code relaxed, mostly from a learned potential's proposal. Each element's binding energies are tied to one measured line, so the functionals' agreement on their size shows little, and it's their changes between members that test them. The runs have a frozen core, and on our test molecules r²SCAN's 2p shifts of Al, Si, P and S were on average 6 to 7% larger than all-electron PySCF's, by up to 0.6 eV, and some metals' were off by as large a share or more. A small shift whose initial- and final-state parts nearly cancel can be off by a larger one. A member with unlike atoms of an element gives the sort that its note names. Unless the quantity names an element, that atom can be of another element from one member to the next, as the one that binds comes first. Outside metals each face has its own zero, its vacuum level, so a change of binding energy between faces includes that of their potentials, and spectra wouldn't show it as it stands. Members can differ in their site and coverage, and their own records have the known errors."], "members": [{"member": "bare Ru(0001)", "note": "2p3/2 of Si in Cl2Si, bonded to 2 Cl, and to 3 Ru of the surface; its sort is unchecked against measurements", "r²SCAN": 100.14, "RPBE": 100.14, "PBEsol": 100.22}, {"member": "Ru(0001), with a quarter layer of O in hcp hollows (2×2)", "note": "2p3/2 of Si in Cl2Si, bonded to 2 Cl, and to O and Ru of the surface; its sort is unchecked against measurements", "r²SCAN": 100.65, "RPBE": 100.63, "PBEsol": 100.65}], "agreement": {"margin": 0.1, "all methods": {"on_each_member's_sign": {"agree": 2, "disagree": 0}, "on_each_pair's_order": {"agree": 1, "disagree": 0}}, "RPBE against r²SCAN": {"on_each_member's_sign": {"agree": 2, "disagree": 0}, "on_each_pair's_order": {"agree": 1, "disagree": 0}, "mean_difference": -0.01, "mean_absolute_difference_as_percent_of_the_mean_size": 0.0, "mean_absolute_difference_in_changes_between_members_as_percent_of_their_mean_size": 3.9}, "PBEsol against r²SCAN": {"on_each_member's_sign": {"agree": 2, "disagree": 0}, "on_each_pair's_order": {"agree": 1, "disagree": 0}, "mean_difference": 0.04, "mean_absolute_difference_as_percent_of_the_mean_size": 0.0, "mean_absolute_difference_in_changes_between_members_as_percent_of_their_mean_size": 15.7}}}, {"quantity": "shift from free SiHCl3's Si bonded to H and 3 Cl, in eV", "methods_and_checks": ["Plane-wave PAW DFT in VASP 6.6.1, as the difference of total energies with and without a core hole, corrected on a surface for the hole's periodic images. Each functional takes the same structure, which r²SCAN+rVV10 in our DFT code relaxed, mostly from a learned potential's proposal. Each element's binding energies are tied to one measured line, so the functionals' agreement on their size shows little, and it's their changes between members that test them. The runs have a frozen core, and on our test molecules r²SCAN's 2p shifts of Al, Si, P and S were on average 6 to 7% larger than all-electron PySCF's, by up to 0.6 eV, and some metals' were off by as large a share or more. A small shift whose initial- and final-state parts nearly cancel can be off by a larger one. A member with unlike atoms of an element gives the sort that its note names. Unless the quantity names an element, that atom can be of another element from one member to the next, as the one that binds comes first. Outside metals each face has its own zero, its vacuum level, so a change of binding energy between faces includes that of their potentials, and spectra wouldn't show it as it stands. Members can differ in their site and coverage, and their own records have the known errors."], "members": [{"member": "bare Ru(0001)", "note": "2p3/2 of Si in Cl2Si, bonded to 2 Cl, and to 3 Ru of the surface; counted from free SiHCl3's Si bonded to H and 3 Cl; its sort is unchecked against measurements", "r²SCAN": -4.36, "RPBE": -4.31, "PBEsol": -3.99}, {"member": "Ru(0001), with a quarter layer of O in hcp hollows (2×2)", "note": "2p3/2 of Si in Cl2Si, bonded to 2 Cl, and to O and Ru of the surface; counted from free SiHCl3's Si bonded to H and 3 Cl; its sort is unchecked against measurements", "r²SCAN": -3.69, "RPBE": -3.67, "PBEsol": -3.43}], "agreement": {"margin": 0.1, "all methods": {"on_each_member's_sign": {"agree": 2, "disagree": 0}, "on_each_pair's_order": {"agree": 1, "disagree": 0}}, "RPBE against r²SCAN": {"on_each_member's_sign": {"agree": 2, "disagree": 0}, "on_each_pair's_order": {"agree": 1, "disagree": 0}, "mean_difference": 0.035, "mean_absolute_difference_as_percent_of_the_mean_size": 0.9, "mean_absolute_difference_in_changes_between_members_as_percent_of_their_mean_size": 4.5}, "PBEsol against r²SCAN": {"on_each_member's_sign": {"agree": 2, "disagree": 0}, "on_each_pair's_order": {"agree": 1, "disagree": 0}, "mean_difference": 0.315, "mean_absolute_difference_as_percent_of_the_mean_size": 7.8, "mean_absolute_difference_in_changes_between_members_as_percent_of_their_mean_size": 16.4}}}, {"quantity": "Cl 2p3/2 binding energy from the Fermi level, in eV", "methods_and_checks": ["Plane-wave PAW DFT in VASP 6.6.1, as the difference of total energies with and without a core hole, corrected on a surface for the hole's periodic images. Each functional takes the same structure, which r²SCAN+rVV10 in our DFT code relaxed, mostly from a learned potential's proposal. Each element's binding energies are tied to one measured line, so the functionals' agreement on their size shows little, and it's their changes between members that test them. The runs have a frozen core, and on our test molecules r²SCAN's 2p shifts of Al, Si, P and S were on average 6 to 7% larger than all-electron PySCF's, by up to 0.6 eV, and some metals' were off by as large a share or more. A small shift whose initial- and final-state parts nearly cancel can be off by a larger one. A member with unlike atoms of an element gives the sort that its note names. Unless the quantity names an element, that atom can be of another element from one member to the next, as the one that binds comes first. Outside metals each face has its own zero, its vacuum level, so a change of binding energy between faces includes that of their potentials, and spectra wouldn't show it as it stands. Members can differ in their site and coverage, and their own records have the known errors."], "members": [{"member": "bare Ru(0001)", "note": "2p3/2 of Cl, bonded to 3 Ru of the surface; its sort is unchecked against measurements", "r²SCAN": 198.79, "RPBE": 198.87, "PBEsol": 198.92}, {"member": "Ru(0001), with a quarter layer of O in hcp hollows (2×2)", "note": "2p3/2 of Cl, bonded to 3 Ru of the surface; its sort is unchecked against measurements", "r²SCAN": 198.64, "RPBE": 198.72, "PBEsol": 198.8}], "agreement": {"margin": 0.1, "all methods": {"on_each_member's_sign": {"agree": 2, "disagree": 0}, "on_each_pair's_order": {"agree": 1, "disagree": 0}}, "RPBE against r²SCAN": {"on_each_member's_sign": {"agree": 2, "disagree": 0}, "on_each_pair's_order": {"agree": 1, "disagree": 0}, "mean_difference": 0.08, "mean_absolute_difference_as_percent_of_the_mean_size": 0.0, "mean_absolute_difference_in_changes_between_members_as_percent_of_their_mean_size": 0.0}, "PBEsol against r²SCAN": {"on_each_member's_sign": {"agree": 2, "disagree": 0}, "on_each_pair's_order": {"agree": 1, "disagree": 0}, "mean_difference": 0.145, "mean_absolute_difference_as_percent_of_the_mean_size": 0.1, "mean_absolute_difference_in_changes_between_members_as_percent_of_their_mean_size": 20.0}}}, {"quantity": "shift from free SiHCl3's Cl bonded to Si, in eV", "methods_and_checks": ["Plane-wave PAW DFT in VASP 6.6.1, as the difference of total energies with and without a core hole, corrected on a surface for the hole's periodic images. Each functional takes the same structure, which r²SCAN+rVV10 in our DFT code relaxed, mostly from a learned potential's proposal. Each element's binding energies are tied to one measured line, so the functionals' agreement on their size shows little, and it's their changes between members that test them. The runs have a frozen core, and on our test molecules r²SCAN's 2p shifts of Al, Si, P and S were on average 6 to 7% larger than all-electron PySCF's, by up to 0.6 eV, and some metals' were off by as large a share or more. A small shift whose initial- and final-state parts nearly cancel can be off by a larger one. A member with unlike atoms of an element gives the sort that its note names. Unless the quantity names an element, that atom can be of another element from one member to the next, as the one that binds comes first. Outside metals each face has its own zero, its vacuum level, so a change of binding energy between faces includes that of their potentials, and spectra wouldn't show it as it stands. Members can differ in their site and coverage, and their own records have the known errors."], "members": [{"member": "bare Ru(0001)", "note": "2p3/2 of Cl, bonded to 3 Ru of the surface; counted from free SiHCl3's Cl bonded to Si; its sort is unchecked against measurements", "r²SCAN": -2.77, "RPBE": -2.78, "PBEsol": -2.5}, {"member": "Ru(0001), with a quarter layer of O in hcp hollows (2×2)", "note": "2p3/2 of Cl, bonded to 3 Ru of the surface; counted from free SiHCl3's Cl bonded to Si; its sort is unchecked against measurements", "r²SCAN": -2.76, "RPBE": -2.77, "PBEsol": -2.49}], "agreement": {"margin": 0.1, "all methods": {"on_each_member's_sign": {"agree": 2, "disagree": 0}, "on_each_pair's_order": {"agree": 0, "disagree": 0, "too_close_to_tell": 1}}, "RPBE against r²SCAN": {"on_each_member's_sign": {"agree": 2, "disagree": 0}, "on_each_pair's_order": {"agree": 0, "disagree": 0, "too_close_to_tell": 1}, "mean_difference": -0.01, "mean_absolute_difference_as_percent_of_the_mean_size": 0.4, "mean_absolute_difference_in_changes_between_members_as_percent_of_their_mean_size": null}, "PBEsol against r²SCAN": {"on_each_member's_sign": {"agree": 2, "disagree": 0}, "on_each_pair's_order": {"agree": 0, "disagree": 0, "too_close_to_tell": 1}, "mean_difference": 0.27, "mean_absolute_difference_as_percent_of_the_mean_size": 9.8, "mean_absolute_difference_in_changes_between_members_as_percent_of_their_mean_size": null}}}, {"quantity": "shift from the substrate's own line, of a surface atom that the species has changed, in eV", "methods_and_checks": ["Plane-wave PAW DFT in VASP 6.6.1, as the difference of total energies with and without a core hole, corrected on a surface for the hole's periodic images. Each functional takes the same structure, which r²SCAN+rVV10 in our DFT code relaxed, mostly from a learned potential's proposal. Each element's binding energies are tied to one measured line, so the functionals' agreement on their size shows little, and it's their changes between members that test them. The runs have a frozen core, and on our test molecules r²SCAN's 2p shifts of Al, Si, P and S were on average 6 to 7% larger than all-electron PySCF's, by up to 0.6 eV, and some metals' were off by as large a share or more. A small shift whose initial- and final-state parts nearly cancel can be off by a larger one. A member with unlike atoms of an element gives the sort that its note names. Unless the quantity names an element, that atom can be of another element from one member to the next, as the one that binds comes first. Outside metals each face has its own zero, its vacuum level, so a change of binding energy between faces includes that of their potentials, and spectra wouldn't show it as it stands. Members can differ in their site and coverage, and their own records have the known errors."], "members": [{"member": "bare Ru(0001)", "note": "3d5/2 of surface Ru bonded to H and 9 Ru, and to Si of the species; its sort is unchecked against measurements", "r²SCAN": -0.35, "RPBE": -0.34, "PBEsol": -0.36}, {"member": "Ru(0001), with a quarter layer of O in hcp hollows (2×2)", "note": "3d5/2 of surface Ru bonded to H and 9 Ru, and to Si of the species; its sort is unchecked against measurements", "r²SCAN": -0.25, "RPBE": -0.24, "PBEsol": -0.26}], "agreement": {"margin": 0.1, "all methods": {"on_each_member's_sign": {"agree": 2, "disagree": 0}, "on_each_pair's_order": {"agree": 0, "disagree": 0, "too_close_to_tell": 1}}, "RPBE against r²SCAN": {"on_each_member's_sign": {"agree": 2, "disagree": 0}, "on_each_pair's_order": {"agree": 0, "disagree": 0, "too_close_to_tell": 1}, "mean_difference": 0.01, "mean_absolute_difference_as_percent_of_the_mean_size": 3.3, "mean_absolute_difference_in_changes_between_members_as_percent_of_their_mean_size": null}, "PBEsol against r²SCAN": {"on_each_member's_sign": {"agree": 2, "disagree": 0}, "on_each_pair's_order": {"agree": 0, "disagree": 0, "too_close_to_tell": 1}, "mean_difference": -0.01, "mean_absolute_difference_as_percent_of_the_mean_size": 3.3, "mean_absolute_difference_in_changes_between_members_as_percent_of_their_mean_size": null}}}]}